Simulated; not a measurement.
{"series": "abstraction by a radical, as the face changes (reaction: H(g) + F* → HF(g); crystal: diamond; cover of the other sites: H; other atom's group: H; at a surface C atom)", "what_changes": "the face", "about": "These values are gathered from the members' own records, and the series may have further members that aren't given here. A pair of members is compared in the methods that have both. The methods disagree on it if two put it in opposite orders, each by more than any stated margin, and it's otherwise too close to tell if one is within that margin. Signs are counted likewise. A percentage is null where the mean size is within the margin. Agreement between methods doesn't show that they're right.", "quantities": [{"quantity": "the barrier from the lowest earlier minimum on the surface to the saddle, in eV", "methods_and_checks": ["Plane-wave PAW DFT on slabs in the DFT code, with no zero-point terms. A learned potential proposed the structures, r²SCAN+rVV10 converged them, and any other method is a single point on those. This sort of step missed our check against measurements. Against 3 measured activation energies for an H atom to take hydrogen from silicon or diamond, with zero-point terms added and the lowest of our mechanisms for each, r²SCAN+rVV10 was off by 0.15 eV on average (131% of their mean size), and too low in each. Most of that error is diamond's, as silicon has almost no barrier. RPBE has no dispersion term, so can put a state that dispersion binds, as it does a large adsorbed molecule, far too high. The methods' agreement is therefore also counted without it. A value “on a cluster” is a hybrid's on the slab, corrected to the named method on a cluster that is cut from it, and so isn't independent of that hybrid's."], "members": [{"member": "(001)-2×1", "note": "Its radical was aimed by rule.", "r²SCAN+rVV10": 0.87, "CCSD(T) on a cluster": 1.28, "HSE06-D3(BJ)": 1.09, "rev-vdW-DF2": 0.72, "RPBE": 0.76, "ωB97M-V": 1.18}, {"member": "(110)", "note": "Its radical was aimed by rule.", "r²SCAN+rVV10": 0.65, "CCSD(T) on a cluster": 1.07, "HSE06-D3(BJ)": 0.89, "rev-vdW-DF2": 0.5, "RPBE": 0.52, "ωB97M-V": 1.0}, {"member": "(111)", "note": "Its radical was aimed by rule.", "r²SCAN+rVV10": 0.67, "CCSD(T) on a cluster": 1.13, "HSE06-D3(BJ)": 0.92, "rev-vdW-DF2": 0.52, "RPBE": 0.62, "ωB97M-V": 1.03}], "agreement": {"margin": 0.03, "all methods but CCSD(T) on a cluster and RPBE": {"on_each_member's_sign": {"agree": 3, "disagree": 0}, "on_each_pair's_order": {"agree": 2, "disagree": 0, "too_close_to_tell": 1}}, "all methods": {"on_each_member's_sign": {"agree": 3, "disagree": 0}, "on_each_pair's_order": {"agree": 2, "disagree": 0, "too_close_to_tell": 1}}, "HSE06-D3(BJ) against r²SCAN+rVV10": {"on_each_member's_sign": {"agree": 3, "disagree": 0}, "on_each_pair's_order": {"agree": 2, "disagree": 0, "too_close_to_tell": 1}, "mean_difference": 0.237, "mean_absolute_difference_as_percent_of_the_mean_size": 32.4, "mean_absolute_difference_in_changes_between_members_as_percent_of_their_mean_size": 13.6}, "rev-vdW-DF2 against r²SCAN+rVV10": {"on_each_member's_sign": {"agree": 3, "disagree": 0}, "on_each_pair's_order": {"agree": 2, "disagree": 0, "too_close_to_tell": 1}, "mean_difference": -0.15, "mean_absolute_difference_as_percent_of_the_mean_size": 20.5, "mean_absolute_difference_in_changes_between_members_as_percent_of_their_mean_size": 0.0}, "ωB97M-V against r²SCAN+rVV10": {"on_each_member's_sign": {"agree": 3, "disagree": 0}, "on_each_pair's_order": {"agree": 2, "disagree": 0, "too_close_to_tell": 1}, "mean_difference": 0.34, "mean_absolute_difference_as_percent_of_the_mean_size": 46.6, "mean_absolute_difference_in_changes_between_members_as_percent_of_their_mean_size": 22.7}, "CCSD(T) on a cluster against r²SCAN+rVV10": {"on_each_member's_sign": {"agree": 3, "disagree": 0}, "on_each_pair's_order": {"agree": 2, "disagree": 0, "too_close_to_tell": 1}, "mean_difference": 0.43, "mean_absolute_difference_as_percent_of_the_mean_size": 58.9, "mean_absolute_difference_in_changes_between_members_as_percent_of_their_mean_size": 22.7}, "RPBE against r²SCAN+rVV10": {"on_each_member's_sign": {"agree": 3, "disagree": 0}, "on_each_pair's_order": {"agree": 2, "disagree": 0, "too_close_to_tell": 1}, "mean_difference": -0.0967, "mean_absolute_difference_as_percent_of_the_mean_size": 13.2, "mean_absolute_difference_in_changes_between_members_as_percent_of_their_mean_size": 36.4}}}, {"quantity": "the largest rise on the whole way from the reactants to the products, any desorption included, in eV", "methods_and_checks": ["Plane-wave PAW DFT on slabs in the DFT code, with no zero-point terms. A learned potential proposed the structures, r²SCAN+rVV10 converged them, and any other method is a single point on those. This sort of step missed our check against measurements. Against 3 measured activation energies for an H atom to take hydrogen from silicon or diamond, with zero-point terms added and the lowest of our mechanisms for each, r²SCAN+rVV10 was off by 0.15 eV on average (131% of their mean size), and too low in each. Most of that error is diamond's, as silicon has almost no barrier. RPBE has no dispersion term, so can put a state that dispersion binds, as it does a large adsorbed molecule, far too high. The methods' agreement is therefore also counted without it. A value “on a cluster” is a hybrid's on the slab, corrected to the named method on a cluster that is cut from it, and so isn't independent of that hybrid's."], "members": [{"member": "(001)-2×1", "note": "Its radical was aimed by rule.", "r²SCAN+rVV10": 0.87, "CCSD(T) on a cluster": 1.28, "HSE06-D3(BJ)": 1.09, "rev-vdW-DF2": 0.72, "RPBE": 0.83, "ωB97M-V": 1.22}, {"member": "(110)", "note": "Its radical was aimed by rule.", "r²SCAN+rVV10": 0.65, "CCSD(T) on a cluster": 1.08, "HSE06-D3(BJ)": 0.89, "rev-vdW-DF2": 0.5, "RPBE": 0.59, "ωB97M-V": 1.02}, {"member": "(111)", "note": "Its radical was aimed by rule.", "r²SCAN+rVV10": 0.67, "CCSD(T) on a cluster": 1.13, "HSE06-D3(BJ)": 0.92, "rev-vdW-DF2": 0.52, "RPBE": 0.66, "ωB97M-V": 1.05}], "agreement": {"margin": 0.03, "all methods but CCSD(T) on a cluster and RPBE": {"on_each_member's_sign": {"agree": 3, "disagree": 0}, "on_each_pair's_order": {"agree": 2, "disagree": 0, "too_close_to_tell": 1}}, "all methods": {"on_each_member's_sign": {"agree": 3, "disagree": 0}, "on_each_pair's_order": {"agree": 2, "disagree": 0, "too_close_to_tell": 1}}, "HSE06-D3(BJ) against r²SCAN+rVV10": {"on_each_member's_sign": {"agree": 3, "disagree": 0}, "on_each_pair's_order": {"agree": 2, "disagree": 0, "too_close_to_tell": 1}, "mean_difference": 0.237, "mean_absolute_difference_as_percent_of_the_mean_size": 32.4, "mean_absolute_difference_in_changes_between_members_as_percent_of_their_mean_size": 13.6}, "rev-vdW-DF2 against r²SCAN+rVV10": {"on_each_member's_sign": {"agree": 3, "disagree": 0}, "on_each_pair's_order": {"agree": 2, "disagree": 0, "too_close_to_tell": 1}, "mean_difference": -0.15, "mean_absolute_difference_as_percent_of_the_mean_size": 20.5, "mean_absolute_difference_in_changes_between_members_as_percent_of_their_mean_size": 0.0}, "ωB97M-V against r²SCAN+rVV10": {"on_each_member's_sign": {"agree": 3, "disagree": 0}, "on_each_pair's_order": {"agree": 2, "disagree": 0, "too_close_to_tell": 1}, "mean_difference": 0.367, "mean_absolute_difference_as_percent_of_the_mean_size": 50.2, "mean_absolute_difference_in_changes_between_members_as_percent_of_their_mean_size": 13.6}, "CCSD(T) on a cluster against r²SCAN+rVV10": {"on_each_member's_sign": {"agree": 3, "disagree": 0}, "on_each_pair's_order": {"agree": 2, "disagree": 0, "too_close_to_tell": 1}, "mean_difference": 0.433, "mean_absolute_difference_as_percent_of_the_mean_size": 59.4, "mean_absolute_difference_in_changes_between_members_as_percent_of_their_mean_size": 22.7}, "RPBE against r²SCAN+rVV10": {"on_each_member's_sign": {"agree": 3, "disagree": 0}, "on_each_pair's_order": {"agree": 2, "disagree": 0, "too_close_to_tell": 1}, "mean_difference": -0.0367, "mean_absolute_difference_as_percent_of_the_mean_size": 5.0, "mean_absolute_difference_in_changes_between_members_as_percent_of_their_mean_size": 22.7}}}, {"quantity": "the saddle's energy from the gas, in eV", "methods_and_checks": ["Plane-wave PAW DFT on slabs in the DFT code, with no zero-point terms. A learned potential proposed the structures, r²SCAN+rVV10 converged them, and any other method is a single point on those. This sort of step missed our check against measurements. Against 3 measured activation energies for an H atom to take hydrogen from silicon or diamond, with zero-point terms added and the lowest of our mechanisms for each, r²SCAN+rVV10 was off by 0.15 eV on average (131% of their mean size), and too low in each. Most of that error is diamond's, as silicon has almost no barrier. RPBE has no dispersion term, so can put a state that dispersion binds, as it does a large adsorbed molecule, far too high. The methods' agreement is therefore also counted without it. A value “on a cluster” is a hybrid's on the slab, corrected to the named method on a cluster that is cut from it, and so isn't independent of that hybrid's."], "members": [{"member": "(001)-2×1", "note": "Its radical was aimed by rule.", "r²SCAN+rVV10": 0.8, "CCSD(T) on a cluster": 1.28, "HSE06-D3(BJ)": 1.07, "rev-vdW-DF2": 0.65, "RPBE": 0.83, "ωB97M-V": 1.22}, {"member": "(110)", "note": "Its radical was aimed by rule.", "r²SCAN+rVV10": 0.57, "CCSD(T) on a cluster": 1.08, "HSE06-D3(BJ)": 0.87, "rev-vdW-DF2": 0.42, "RPBE": 0.59, "ωB97M-V": 1.02}, {"member": "(111)", "note": "Its radical was aimed by rule.", "r²SCAN+rVV10": 0.63, "CCSD(T) on a cluster": 1.11, "HSE06-D3(BJ)": 0.9, "rev-vdW-DF2": 0.48, "RPBE": 0.66, "ωB97M-V": 1.05}], "agreement": {"margin": 0.03, "all methods but CCSD(T) on a cluster and RPBE": {"on_each_member's_sign": {"agree": 3, "disagree": 0}, "on_each_pair's_order": {"agree": 2, "disagree": 0, "too_close_to_tell": 1}}, "all methods": {"on_each_member's_sign": {"agree": 3, "disagree": 0}, "on_each_pair's_order": {"agree": 2, "disagree": 0, "too_close_to_tell": 1}}, "HSE06-D3(BJ) against r²SCAN+rVV10": {"on_each_member's_sign": {"agree": 3, "disagree": 0}, "on_each_pair's_order": {"agree": 2, "disagree": 0, "too_close_to_tell": 1}, "mean_difference": 0.28, "mean_absolute_difference_as_percent_of_the_mean_size": 42.0, "mean_absolute_difference_in_changes_between_members_as_percent_of_their_mean_size": 13.0}, "rev-vdW-DF2 against r²SCAN+rVV10": {"on_each_member's_sign": {"agree": 3, "disagree": 0}, "on_each_pair's_order": {"agree": 3, "disagree": 0}, "mean_difference": -0.15, "mean_absolute_difference_as_percent_of_the_mean_size": 22.5, "mean_absolute_difference_in_changes_between_members_as_percent_of_their_mean_size": 0.0}, "ωB97M-V against r²SCAN+rVV10": {"on_each_member's_sign": {"agree": 3, "disagree": 0}, "on_each_pair's_order": {"agree": 2, "disagree": 0, "too_close_to_tell": 1}, "mean_difference": 0.43, "mean_absolute_difference_as_percent_of_the_mean_size": 64.5, "mean_absolute_difference_in_changes_between_members_as_percent_of_their_mean_size": 13.0}, "CCSD(T) on a cluster against r²SCAN+rVV10": {"on_each_member's_sign": {"agree": 3, "disagree": 0}, "on_each_pair's_order": {"agree": 2, "disagree": 0, "too_close_to_tell": 1}, "mean_difference": 0.49, "mean_absolute_difference_as_percent_of_the_mean_size": 73.5, "mean_absolute_difference_in_changes_between_members_as_percent_of_their_mean_size": 13.0}, "RPBE against r²SCAN+rVV10": {"on_each_member's_sign": {"agree": 3, "disagree": 0}, "on_each_pair's_order": {"agree": 3, "disagree": 0}, "mean_difference": 0.0267, "mean_absolute_difference_as_percent_of_the_mean_size": 4.0, "mean_absolute_difference_in_changes_between_members_as_percent_of_their_mean_size": 4.3}}}, {"quantity": "the adsorption energy, in eV", "methods_and_checks": ["Plane-wave PAW DFT on slabs in the DFT code, with no zero-point terms. A learned potential proposed the structures, r²SCAN+rVV10 converged them, and any other method is a single point on those. This sort of step missed our check against measurements. Against 3 measured activation energies for an H atom to take hydrogen from silicon or diamond, with zero-point terms added and the lowest of our mechanisms for each, r²SCAN+rVV10 was off by 0.15 eV on average (131% of their mean size), and too low in each. Most of that error is diamond's, as silicon has almost no barrier. RPBE has no dispersion term, so can put a state that dispersion binds, as it does a large adsorbed molecule, far too high. The methods' agreement is therefore also counted without it. A value “on a cluster” is a hybrid's on the slab, corrected to the named method on a cluster that is cut from it, and so isn't independent of that hybrid's."], "members": [{"member": "(001)-2×1", "note": "Its radical was aimed by rule.", "r²SCAN+rVV10": -0.07, "CCSD(T) on a cluster": 0.01, "HSE06-D3(BJ)": -0.02, "rev-vdW-DF2": -0.07, "RPBE": 0.07, "ωB97M-V": 0.04}, {"member": "(110)", "note": "Its radical was aimed by rule.", "r²SCAN+rVV10": -0.08, "CCSD(T) on a cluster": 0.01, "HSE06-D3(BJ)": -0.03, "rev-vdW-DF2": -0.08, "RPBE": 0.07, "ωB97M-V": 0.02}, {"member": "(111)", "note": "Its radical was aimed by rule.", "r²SCAN+rVV10": -0.04, "CCSD(T) on a cluster": -0.01, "HSE06-D3(BJ)": -0.01, "rev-vdW-DF2": -0.04, "RPBE": 0.03, "ωB97M-V": 0.01}], "agreement": {"margin": 0.03, "all methods but CCSD(T) on a cluster and RPBE": {"on_each_member's_sign": {"agree": 0, "disagree": 1, "too_close_to_tell": 2}, "on_each_pair's_order": {"agree": 0, "disagree": 0, "too_close_to_tell": 3}}, "all methods": {"on_each_member's_sign": {"agree": 0, "disagree": 2, "too_close_to_tell": 1}, "on_each_pair's_order": {"agree": 0, "disagree": 1, "too_close_to_tell": 2}}, "HSE06-D3(BJ) against r²SCAN+rVV10": {"on_each_member's_sign": {"agree": 0, "disagree": 0, "too_close_to_tell": 3}, "on_each_pair's_order": {"agree": 0, "disagree": 0, "too_close_to_tell": 3}, "mean_difference": 0.0433, "mean_absolute_difference_as_percent_of_the_mean_size": 68.4, "mean_absolute_difference_in_changes_between_members_as_percent_of_their_mean_size": null}, "rev-vdW-DF2 against r²SCAN+rVV10": {"on_each_member's_sign": {"agree": 3, "disagree": 0}, "on_each_pair's_order": {"agree": 1, "disagree": 0, "too_close_to_tell": 2}, "mean_difference": 0.0, "mean_absolute_difference_as_percent_of_the_mean_size": 0.0, "mean_absolute_difference_in_changes_between_members_as_percent_of_their_mean_size": null}, "ωB97M-V against r²SCAN+rVV10": {"on_each_member's_sign": {"agree": 0, "disagree": 1, "too_close_to_tell": 2}, "on_each_pair's_order": {"agree": 0, "disagree": 0, "too_close_to_tell": 3}, "mean_difference": 0.0867, "mean_absolute_difference_as_percent_of_the_mean_size": 136.8, "mean_absolute_difference_in_changes_between_members_as_percent_of_their_mean_size": null}, "CCSD(T) on a cluster against r²SCAN+rVV10": {"on_each_member's_sign": {"agree": 0, "disagree": 0, "too_close_to_tell": 3}, "on_each_pair's_order": {"agree": 0, "disagree": 0, "too_close_to_tell": 3}, "mean_difference": 0.0667, "mean_absolute_difference_as_percent_of_the_mean_size": 105.3, "mean_absolute_difference_in_changes_between_members_as_percent_of_their_mean_size": null}, "RPBE against r²SCAN+rVV10": {"on_each_member's_sign": {"agree": 0, "disagree": 2, "too_close_to_tell": 1}, "on_each_pair's_order": {"agree": 0, "disagree": 1, "too_close_to_tell": 2}, "mean_difference": 0.12, "mean_absolute_difference_as_percent_of_the_mean_size": 189.5, "mean_absolute_difference_in_changes_between_members_as_percent_of_their_mean_size": null}}}, {"quantity": "the reaction energy, in eV", "methods_and_checks": ["Plane-wave PAW DFT on slabs in the DFT code, with no zero-point terms. A learned potential proposed the structures, r²SCAN+rVV10 converged them, and any other method is a single point on those. This sort of step missed our check against measurements. Against 3 measured activation energies for an H atom to take hydrogen from silicon or diamond, with zero-point terms added and the lowest of our mechanisms for each, r²SCAN+rVV10 was off by 0.15 eV on average (131% of their mean size), and too low in each. Most of that error is diamond's, as silicon has almost no barrier. RPBE has no dispersion term, so can put a state that dispersion binds, as it does a large adsorbed molecule, far too high. The methods' agreement is therefore also counted without it. A value “on a cluster” is a hybrid's on the slab, corrected to the named method on a cluster that is cut from it, and so isn't independent of that hybrid's."], "members": [{"member": "(001)-2×1", "note": "Its radical was aimed by rule.", "r²SCAN+rVV10": -0.73, "CCSD(T) on a cluster": -0.69, "HSE06-D3(BJ)": -0.71, "rev-vdW-DF2": -0.75, "RPBE": -0.97, "ωB97M-V": -0.58}, {"member": "(110)", "note": "Its radical was aimed by rule.", "r²SCAN+rVV10": -1.2, "CCSD(T) on a cluster": -1.11, "HSE06-D3(BJ)": -1.19, "rev-vdW-DF2": -1.24, "RPBE": -1.55, "ωB97M-V": -1.02}, {"member": "(111)", "note": "Its radical was aimed by rule.", "r²SCAN+rVV10": -0.88, "CCSD(T) on a cluster": -0.8, "HSE06-D3(BJ)": -0.89, "rev-vdW-DF2": -0.92, "RPBE": -1.2, "ωB97M-V": -0.71}], "agreement": {"margin": 0.03, "all methods but CCSD(T) on a cluster and RPBE": {"on_each_member's_sign": {"agree": 3, "disagree": 0}, "on_each_pair's_order": {"agree": 3, "disagree": 0}}, "all methods": {"on_each_member's_sign": {"agree": 3, "disagree": 0}, "on_each_pair's_order": {"agree": 3, "disagree": 0}}, "HSE06-D3(BJ) against r²SCAN+rVV10": {"on_each_member's_sign": {"agree": 3, "disagree": 0}, "on_each_pair's_order": {"agree": 3, "disagree": 0}, "mean_difference": 0.00667, "mean_absolute_difference_as_percent_of_the_mean_size": 1.4, "mean_absolute_difference_in_changes_between_members_as_percent_of_their_mean_size": 6.4}, "rev-vdW-DF2 against r²SCAN+rVV10": {"on_each_member's_sign": {"agree": 3, "disagree": 0}, "on_each_pair's_order": {"agree": 3, "disagree": 0}, "mean_difference": -0.0333, "mean_absolute_difference_as_percent_of_the_mean_size": 3.6, "mean_absolute_difference_in_changes_between_members_as_percent_of_their_mean_size": 4.3}, "ωB97M-V against r²SCAN+rVV10": {"on_each_member's_sign": {"agree": 3, "disagree": 0}, "on_each_pair's_order": {"agree": 3, "disagree": 0}, "mean_difference": 0.167, "mean_absolute_difference_as_percent_of_the_mean_size": 17.8, "mean_absolute_difference_in_changes_between_members_as_percent_of_their_mean_size": 6.4}, "CCSD(T) on a cluster against r²SCAN+rVV10": {"on_each_member's_sign": {"agree": 3, "disagree": 0}, "on_each_pair's_order": {"agree": 3, "disagree": 0}, "mean_difference": 0.07, "mean_absolute_difference_as_percent_of_the_mean_size": 7.5, "mean_absolute_difference_in_changes_between_members_as_percent_of_their_mean_size": 10.6}, "RPBE against r²SCAN+rVV10": {"on_each_member's_sign": {"agree": 3, "disagree": 0}, "on_each_pair's_order": {"agree": 3, "disagree": 0}, "mean_difference": -0.303, "mean_absolute_difference_as_percent_of_the_mean_size": 32.4, "mean_absolute_difference_in_changes_between_members_as_percent_of_their_mean_size": 23.4}}}]}